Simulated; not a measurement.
{"formula": "Sc3OsC3", "space_group": "Cmcm", "property": "electric field gradients and quadrupole couplings", "method": {"name": "r²SCAN", "program": "dft", "known_error": "These runs use's own PAW data, which differ from the ground state's."}, "notes": ["The gradients are for atoms at rest. Vzz is the tensor's principal value of largest size. A coupling is the size of eQVzz/h, for the isotope's tabulated quadrupole moment Q (Stone, IAEA, INDC(NDS)-0833, 2021). A site's number counts its element's sites in the structure's order.", "Spin–orbit coupling is left out, which can move the gradients at and beside Os. In our tests it moved some heavy elements' by next to nothing, and Bi's in Bi₂Se₃ by over half.", "We haven't compared a gradient at Os with measurement, so the known error doesn't cover it."], "values": {"sites": {"Sc1": {"Vzz_1e21_V_per_m2": 1.14, "asymmetry": 0.32, "isotope": "45Sc", "quadrupole_coupling_size_MHz": 6.09, "highest_NQR_line_MHz": 1.29}, "Sc2": {"Vzz_1e21_V_per_m2": 2.2, "asymmetry": 0.65, "isotope": "45Sc", "quadrupole_coupling_size_MHz": 11.7, "highest_NQR_line_MHz": 2.39}, "Os": {"Vzz_1e21_V_per_m2": -42.3, "asymmetry": 0.45, "Vzz_axis": "along a", "isotope": "189Os", "quadrupole_coupling_size_MHz": 880, "highest_NQR_line_MHz": 454}, "C1": {"Vzz_1e21_V_per_m2": 1.84, "asymmetry": 0.53}, "C2": {"Vzz_1e21_V_per_m2": -2.24, "asymmetry": 0.53}}}, "structure": {"cell": {"a": 8.285, "b": 9.732, "c": 4.725}, "sites": [["Sc", "4c", 0, 0.1079, 0.25], ["Sc", "8g", 0.22, 0.3805, 0.25], ["Os", "4c", 0, 0.686, 0.25], ["C", "4c", 0, 0.8808, 0.25], ["C", "8g", 0.2184, 0.622, 0.25]], "relaxed_in": "r²SCAN", "starting_structure": "a calculated one from the Alexandria database"}, "ground_state": {"method": "r²SCAN", "program": "dft", "energy_above_hull_meV_per_atom": 7, "magnetic_order": "none"}, "notes_on_the_results": {"notes": ["By Löwdin's projections in the DFT code, Os's d orbitals hold 6.61 electrons, and dxy + dx²−y² − (dxz + dyz)/2 − dz² is +0.38, with z along the axis of Vzz. These counts move charge from anions to cations, so they compare only between sites with like neighbours, and to about 0.03 electron. A positive imbalance makes Vzz more positive, but uneven p orbitals, which aren't counted, often outweigh it.", "At Sc1, Sc2, C1 and C2, a coarser mesh of k-points may change the gradient by up to a quarter, or by 0.04 × 10²¹ V/m² where it is small."]}, "run_times": {"this_property": ["r²SCAN single point with electric field gradients (14 atoms, 1,000 k-points): 58 s on 4 vCPUs (Intel Xeon).", "r²SCAN single point with electric field gradients on a coarser k-mesh as a check (14 atoms, 512 k-points): 58 s on 4 vCPUs (Intel Xeon).", "r²SCAN single point (14 atoms, 512 k-points): 10 s on 16 vCPUs (Intel Xeon).", "Together these used 10 vCPU-minutes."]}}